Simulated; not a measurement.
{"formula": "ZnCr5S8", "space_group": "I-4m2", "property": "Bader charges", "method": {"name": "r²SCAN, with Bader's analysis of the density", "program": "our DFT code", "known_error": "In our tests on over 100 crystals, our DFT code's and VASP's mean charges of an element differed by 0.01 e in the median, and by about 0.3 e at most, in perchlorates, where our DFT code's match a calculation with all the electrons."}, "notes": ["Sites are numbered by element in the order of the structure's list, and are given only where an element's atoms differ by 0.05 e or more.", "A Bader charge is not an oxidation state: in a salt it's usually smaller, and in an alloy it also counts how the atoms share the space.", "Our own script averages the atoms' charges, and gives any maximum of the density on a bond between two like atoms of a non-metal or metalloid to those atoms.", "The remaining notes are on the crystal's structure and ground state.", "r²SCAN can choose the wrong magnetic order, or give one to a crystal that really has none."], "caution": "The crystal's structure or ground state is in some doubt; see the notes after the results.", "values": {"mean_charges_e": {"Zn": 0.98, "Cr": 1.38, "S": -0.99}, "charges_of_unlike_sites_e": {"Cr1": 1.25, "Cr2": 1.41}, "mean_basin_volumes_Å3": {"Zn": 13.3, "Cr": 10.5, "S": 23.3}}, "structure": {"cell": {"a": 7.228, "c": 9.652}, "sites": [["Zn", "2a", 0, 0, 0], ["Cr", "2c", 0, 0.5, 0.25], ["Cr", "8i", 0.2506, 0, 0.3755], ["S", "8i", 0.2195, 0, 0.6263], ["S", "8i", 0.2746, 0, 0.1282]], "relaxed_in": "r²SCAN", "starting_structure": "a calculated one from the Alexandria database"}, "ground_state": {"method": "r²SCAN", "program": "our DFT code", "energy_above_hull_meV_per_atom": 19, "magnetic_order": "ferromagnetic"}, "notes_on_the_results": {"notes": ["The remaining notes are on the crystal's structure and ground state.", "The crystal's relaxation began in space group F-43m with 14 atoms in the primitive cell, and didn't keep that symmetry.", "The gap depends on the magnetic order: on the k-points of the final runs in r²SCAN, an order with opposed spins at +6.9 meV per Cr has a gap about 0.5 eV wider than the given order's.", "Calculated moments can open a gap as narrow as this crystal's in one that is really a metal, as r²SCAN's do in TaSe₂, though a real gap may also be wider."]}, "run_times": {"this_property": ["Our DFT code, r²SCAN single point with Bader charges (28 atoms, 216 k-points, spin-polarised): 2.3 min on 16 vCPUs (AMD EPYC)."]}}